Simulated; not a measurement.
{"formula": "Ti2Rh2SbAs", "space_group": "Pm", "property": "Bader charges", "method": {"name": "r²SCAN, with Bader's analysis of the density", "program": "our DFT code", "known_error": "In our tests on over 100 crystals, our DFT code's and VASP's mean charges of an element differed by 0.01 e in the median, and by about 0.3 e at most, in perchlorates, where our DFT code's match a calculation with all the electrons."}, "notes": ["Sites are numbered by element in the order of the structure's list, and are given only where an element's atoms differ by 0.05 e or more.", "A Bader charge is not an oxidation state: in a salt it's usually smaller, and in an alloy it also counts how the atoms share the space.", "Our own script averages the atoms' charges, and gives any maximum of the density on a bond between two like atoms of a non-metal or metalloid to those atoms.", "The values leave out spin–orbit coupling."], "caution": "The crystal's structure or ground state is in some doubt; see the notes after the results.", "structure": {"cell": {"a": 10.365, "b": 4.228, "c": 10.377, "beta": 109.5}, "sites": [["Ti", "1a", 0, 0, 0], ["Ti", "1a", 0.242, 0, 0.7521], ["Ti", "1a", 0.4932, 0, 0.4865], ["Ti", "1a", 0.7484, 0, 0.2462], ["Ti", "1b", 0.1203, 0.5, 0.363], ["Ti", "1b", 0.3678, 0.5, 0.1224], ["Ti", "1b", 0.6268, 0.5, 0.8768], ["Ti", "1b", 0.8684, 0.5, 0.6208], ["Rh", "1a", 0.2417, 0, 0.9986], ["Rh", "1a", 0.4967, 0, 0.7472], ["Rh", "1a", 0.7386, 0, 0.4892], ["Rh", "1a", 0.9984, 0, 0.2416], ["Rh", "1b", 0.1186, 0.5, 0.6287], ["Rh", "1b", 0.3684, 0.5, 0.3623], ["Rh", "1b", 0.6286, 0.5, 0.1279], ["Rh", "1b", 0.8779, 0.5, 0.8781], ["Sb", "1a", 0.4963, 0, 0.9988], ["Sb", "1a", 0.7474, 0, 0.7461], ["Sb", "1a", 0.9955, 0, 0.4949], ["Sb", "1b", 0.3691, 0.5, 0.6189], ["As", "1a", 0.2455, 0, 0.2447], ["As", "1b", 0.1212, 0.5, 0.8745], ["As", "1b", 0.6196, 0.5, 0.3692], ["As", "1b", 0.8733, 0.5, 0.1222]], "relaxed_in": "r²SCAN", "starting_structure": "a calculated one from the Open Quantum Materials Database"}, "values": {"mean_charges_e": {"Ti": 1.49, "Rh": -1.14, "Sb": -0.16, "As": -0.53}, "charges_of_unlike_sites_e": {"Rh1": -1.06, "Rh2": -1.33, "Rh3": -1.14, "Rh4": -1.06, "Rh5": -1.23, "Rh6": -1.06, "Rh7": -1.14, "Rh8": -1.14}, "mean_basin_volumes_Å3": {"Ti": 10.7, "Rh": 20.4, "Sb": 23.8, "As": 21.0}}, "ground_state": {"method": "r²SCAN", "program": "our DFT code", "energy_above_hull_meV_per_atom": 18, "magnetic_order": "none"}, "notes_on_the_results": {"notes": ["The remaining notes are on the crystal's structure and ground state.", "Without spin–orbit coupling, a narrow gap in r²SCAN of a compound of Sb, Te, Hg or Tl can be too wide as well as too narrow."]}, "run_times": {"this_property": ["Our DFT code, r²SCAN single point with Bader charges (24 atoms, 100 k-points): 62 s on 16 vCPUs (AMD EPYC)."]}}